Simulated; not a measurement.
{"material": "Ni(001) on Al-ended LiAlO₂(101) (γ-LiAlO₂ structure)", "family": "metal films on oxides and halides", "design": {"metal": "Ni(001)", "substrate": "LiAlO2(101):Al"}, "interface": "Ni(001) on Al-ended LiAlO₂(101) (γ-LiAlO₂ structure)", "metal_structure": "fcc", "model": "A clean film on a clean face, at 0 K. It is strained to a common cell with at least six of its atoms to a layer, and never to a smaller one or a multiple of that, even where the two lattices match, so it usually meets the face at many different sites. The work of adhesion is the work to part them, or twice the metal's surface energy if that is less. The contact angle follows from it by the Young–Dupré equation.", "method": "r²SCAN+rVV10 with PAW at 450 eV, in the DFT code. The learned potential PET-MAD searched for the face's reconstruction and the film's placing, and DFT relaxed the lowest that it found, with the ceramic's lower half held and the film's outer layers rigid. There is no dipole correction. Each material's crystal and surface energy, and an insulator's band edges, were calculated once beforehand, and aren't among this design's timed runs.", "check_against_measurements": {"summary": "The work of adhesion was compared with published wetting, mostly read at second hand (Harding 1970, Ogino 1973, Li 1992, Gladkikh 2015, and others). Nearly all is of liquid drops, whose works were divided by 0.78, the median ratio of the liquids' measured tensions to the calculated surface energies. On 46 pairs, changes were 0.73 J/m² off, against 0.84 for predicting none, but changes of substrate alone were no better than predicting none, and Fe, Co and Ni on silica came out about 1 J/m² too low. So the least change is supported only for a change of metal. A single contact angle, fitted to all pairs, does better, at 0.60. Pairs that reacted in the laboratory were left out, though some are allowed here, such as Ti on MgO. The angle was not scored, and the height and the barrier are unchecked. Three pairs that were found later, on Y₂O₃ and BaTiO₃, were missed by 0.4 to 0.6 J/m², and leave those figures nearly as they are. Only 16 of the listed crystals were compared, so the rest are unchecked, as are films of Sb, Bi and compounds.", "properties": {"work of adhesion": {"bar": "missed, with an error in a change of 0.73 J/m² where at most 0.45 was allowed, and 73% of signs right where 80% were needed", "least_change_taken_as_resolved": "0.8 J/m²"}}, "failed": {"a work of adhesion's change between two substrates": "an error in a change of 0.68 J/m², against a bar of 0.45 and 0.60 for predicting no change"}}, "warnings": ["This face's ending names its highest atoms, or an ionic crystal's highest cation, which needn't make up its whole outer plane.", "The pair was screened for reactions by a potential with no spin, which can miss this metal's."], "caution": "Some of these results are doubtful; see the notes after them.", "work_of_adhesion_J_per_m2": 1.75, "work_to_part_J_per_m2": 1.75, "work_to_part_before_sides_relax_J_per_m2": 2.54, "work_to_part_by_PET_MAD_J_per_m2": 1.53, "given_back_as_sides_relax_J_per_m2": {"film": 0.1, "ceramic": 0.69}, "contact_angle_degrees": 113, "metal_surface_energy_J_per_m2": 2.91, "ceramic_surface_energy_mean_of_both_faces_J_per_m2": 1.73, "first_layer_above_highest_ceramic_atom_angstrom": 1.49, "first_layer_to_nearest_ceramic_atom": {"Ni–O": {"least_angstrom": 1.89, "mean_angstrom": 2.54, "film_atoms": 14, "film_atoms_near_the_least": 7, "near_means_within_angstrom": 0.35}, "Ni–Al": {"least_angstrom": 2.31, "mean_angstrom": 2.69, "film_atoms": 14, "film_atoms_near_the_least": 8, "near_means_within_angstrom": 0.35}, "Ni–Li": {"least_angstrom": 3.51, "mean_angstrom": 4.41, "film_atoms": 14, "film_atoms_near_the_least": 1, "near_means_within_angstrom": 0.35}}, "in_the_top_angstrom_of_a_cell_of_the_bare_face": "3 O and 1 Al", "area_angstrom2": 83.1, "film_principal_strains": [0.0491, -0.0581], "angle_as_laid_between_film_shortest_in_plane_bond_and_face_shortest_repeat_degrees": 0.0, "k_mesh": [5, 2, 1], "electron_barrier_with_HSE06_edges_eV": 3.24, "ceramic_HSE06_gap_on_its_mesh_eV": 6.59, "barrier_range_over_the_middle_atoms_eV": 0.51, "barrier_definition": "The bulk's HSE06 conduction edge, lined up on the electrostatic potential at the slab's middle atoms, less the slab's r²SCAN+rVV10 Fermi level. The range is the span of those atoms' line-ups. That span is between single sites of a thin, relaxed slab, and isn't the mean's error. In 173 test designs the innermost atoms alone moved the mean by at most about 0.25 eV.", "bulk_HSE06_and_r2SCAN_edges_seconds_on_16_CPUs": 29, "crystals": ["LiAlO₂ is indexed in P41212, with a = 5.143 Å, c = 6.233 Å, as DFT relaxed it. It started from the Crystallography Open Database's entry 4002659, which PET-MAD relaxed first."], "structure_relaxed_by_PET_MAD": {"cell_angstrom": [[0.0, -5.143, 0.0], [16.161, 0.0, 0.0], [0.0, 0.0, 29.495]], "elements": ["O", "O", "Al", "Al", "O", "O", "O", "O", "Al", "Al", "Al", "Al", "O", "O", "O", "O", "Al", "Al", "O", "O", "Li", "Li", "O", "O", "Li", "Li", "Li", "Li", "O", "O", "Li", "Li", "O", "O", "Al", "Al", "O", "O", "O", "O", "Al", "Al", "Al", "Al", "O", "O", "O", "O", "Al", "Al", "O", "O", "Li", "Li", "O", "O", "Li", "Li", "Li", "Li", "O", "O", "Li", "Li", "O", "O", "Al", "Al", "O", "O", "O", "O", "Al", "Al", "Al", "Al", "O", "O", "O", "O", "Al", "Al", "O", "O", "Li", "Li", "O", "O", "Li", "Li", "Li", "Li", "O", "O", "Li", "Li", "Ni", "Ni", "Ni", "Ni", "Ni", "Ni", "Ni", "Ni", "Ni", "Ni", "Ni", "Ni", "Ni", "Ni", "Ni", "Ni", "Ni", "Ni", "Ni", "Ni", "Ni", "Ni", "Ni", "Ni", "Ni", "Ni", "Ni", "Ni", "Ni", "Ni", "Ni", "Ni", "Ni", "Ni", "Ni", "Ni", "Ni", "Ni", "Ni", "Ni", "Ni", "Ni", "Ni", "Ni", "Ni", "Ni", "Ni", "Ni", "Ni", "Ni", "Ni", "Ni", "Ni", "Ni", "Ni", "Ni"], "positions_angstrom": [[11.054, -1.48, 17.014], [3.087, -1.524, 17.259], [9.418, -0.887, 16.898], [1.43, -0.883, 16.916], [9.443, -4.271, 16.813], [1.593, -4.3, 16.751], [13.758, -0.816, 16.441], [5.786, -0.839, 16.446], [14.073, -4.21, 16.431], [5.976, -4.207, 16.399], [12.348, -1.715, 15.873], [4.307, -1.718, 15.981], [12.735, -3.387, 15.698], [4.597, -3.404, 15.757], [8.748, -1.686, 15.508], [0.738, -1.708, 15.568], [8.799, -3.442, 15.391], [0.799, -3.467, 15.419], [15.354, -4.112, 15.222], [7.2, -4.082, 15.131], [15.24, -0.957, 14.961], [7.134, -0.932, 14.914], [11.766, -1.064, 14.36], [3.71, -1.057, 14.462], [11.618, -4.214, 14.415], [3.531, -4.206, 14.447], [9.991, -1.616, 13.906], [1.946, -1.625, 13.905], [9.821, -3.66, 13.967], [1.753, -3.644, 13.95], [14.413, -3.513, 13.535], [6.325, -3.513, 13.483], [14.428, -1.484, 13.281], [6.333, -1.492, 13.265], [12.807, -0.889, 12.955], [4.706, -0.896, 13.002], [12.813, -4.284, 12.765], [4.706, -4.294, 12.777], [9.037, -0.855, 12.43], [0.961, -0.854, 12.444], [9.245, -4.244, 12.406], [1.167, -4.242, 12.402], [15.635, -1.675, 11.999], [7.549, -1.675, 11.995], [15.84, -3.426, 11.972], [7.759, -3.426, 11.965], [12.092, -1.713, 11.585], [3.99, -1.719, 11.626], [12.084, -3.472, 11.402], [4.003, -3.472, 11.402], [10.462, -4.076, 11.124], [2.381, -4.076, 11.124], [10.429, -0.959, 10.96], [2.348, -0.959, 10.96], [15.07, -1.081, 10.438], [6.989, -1.081, 10.438], [14.923, -4.16, 10.406], [6.842, -4.16, 10.406], [13.261, -1.602, 9.969], [5.18, -1.602, 9.969], [13.114, -3.651, 9.987], [5.033, -3.651, 9.987], [9.677, -3.51, 9.478], [1.597, -3.51, 9.478], [9.645, -1.52, 9.306], [1.565, -1.52, 9.306], [16.112, -0.891, 9.026], [8.032, -0.891, 9.026], [16.133, -4.273, 8.824], [8.052, -4.273, 8.824], [12.321, -0.852, 8.418], [4.24, -0.852, 8.418], [12.592, -4.228, 8.41], [4.511, -4.228, 8.41], [10.822, -1.69, 7.976], [2.741, -1.69, 7.976], [11.09, -3.438, 7.983], [3.009, -3.438, 7.983], [15.41, -1.665, 7.586], [7.33, -1.665, 7.586], [15.48, -3.447, 7.369], [7.399, -3.447, 7.369], [13.856, -4.098, 7.212], [5.776, -4.098, 7.212], [13.758, -0.898, 7.146], [5.678, -0.898, 7.146], [10.137, -1.148, 6.477], [2.056, -1.148, 6.477], [10.128, -4.483, 6.793], [2.047, -4.483, 6.793], [9.584, -2.562, 5.5], [1.503, -2.562, 5.5], [8.494, -3.87, 6.081], [0.414, -3.87, 6.081], [8.352, -0.589, 6.254], [0.271, -0.589, 6.254], [13.563, -5.793, 18.42], [11.328, -7.001, 18.807], [8.644, -6.978, 18.917], [6.506, -5.823, 18.333], [4.351, -6.99, 18.826], [1.924, -6.978, 18.927], [15.676, -6.977, 18.794], [13.508, -8.288, 18.563], [11.355, -9.522, 18.822], [8.671, -9.482, 18.642], [6.54, -8.292, 18.534], [4.437, -9.508, 18.858], [1.877, -9.387, 18.713], [15.576, -9.532, 18.779], [14.606, -8.241, 20.579], [12.295, -8.229, 20.585], [9.99, -8.262, 20.458], [7.685, -8.293, 20.598], [5.391, -8.206, 20.572], [3.085, -8.293, 20.53], [0.744, -8.241, 20.511], [14.601, -5.679, 20.542], [12.322, -5.668, 20.533], [9.988, -5.658, 20.445], [7.658, -5.6, 20.478], [5.396, -5.682, 20.545], [3.082, -5.625, 20.503], [0.744, -5.634, 20.479], [13.455, -6.958, 22.262], [11.147, -6.958, 22.262], [8.838, -6.958, 22.262], [6.529, -6.958, 22.262], [4.22, -6.958, 22.262], [1.912, -6.958, 22.262], [15.764, -6.958, 22.262], [13.455, -9.529, 22.262], [11.147, -9.529, 22.262], [8.838, -9.529, 22.262], [6.529, -9.529, 22.262], [4.22, -9.529, 22.262], [1.912, -9.529, 22.262], [15.764, -9.529, 22.262], [14.61, -8.243, 23.995], [12.301, -8.243, 23.995], [9.992, -8.243, 23.995], [7.684, -8.243, 23.995], [5.375, -8.243, 23.995], [3.066, -8.243, 23.995], [0.757, -8.243, 23.995], [14.61, -5.672, 23.995], [12.301, -5.672, 23.995], [9.992, -5.672, 23.995], [7.684, -5.672, 23.995], [5.375, -5.672, 23.995], [3.066, -5.672, 23.995], [0.757, -5.672, 23.995]]}, "structure_relaxed_by_DFT": {"cell_angstrom": [[0.0, -5.143, 0.0], [16.161, 0.0, 0.0], [0.0, 0.0, 29.495]], "elements": ["O", "O", "Al", "Al", "O", "O", "O", "O", "Al", "Al", "Al", "Al", "O", "O", "O", "O", "Al", "Al", "O", "O", "Li", "Li", "O", "O", "Li", "Li", "Li", "Li", "O", "O", "Li", "Li", "O", "O", "Al", "Al", "O", "O", "O", "O", "Al", "Al", "Al", "Al", "O", "O", "O", "O", "Al", "Al", "O", "O", "Li", "Li", "O", "O", "Li", "Li", "Li", "Li", "O", "O", "Li", "Li", "O", "O", "Al", "Al", "O", "O", "O", "O", "Al", "Al", "Al", "Al", "O", "O", "O", "O", "Al", "Al", "O", "O", "Li", "Li", "O", "O", "Li", "Li", "Li", "Li", "O", "O", "Li", "Li", "Ni", "Ni", "Ni", "Ni", "Ni", "Ni", "Ni", "Ni", "Ni", "Ni", "Ni", "Ni", "Ni", "Ni", "Ni", "Ni", "Ni", "Ni", "Ni", "Ni", "Ni", "Ni", "Ni", "Ni", "Ni", "Ni", "Ni", "Ni", "Ni", "Ni", "Ni", "Ni", "Ni", "Ni", "Ni", "Ni", "Ni", "Ni", "Ni", "Ni", "Ni", "Ni", "Ni", "Ni", "Ni", "Ni", "Ni", "Ni", "Ni", "Ni", "Ni", "Ni", "Ni", "Ni", "Ni", "Ni"], "positions_angstrom": [[11.087, -1.385, 17.018], [3.07, -1.505, 17.23], [9.427, -0.885, 16.885], [1.421, -0.895, 16.864], [9.448, -4.274, 16.816], [1.521, -4.308, 16.747], [13.782, -0.841, 16.402], [5.768, -0.835, 16.411], [14.082, -4.248, 16.393], [5.956, -4.209, 16.369], [12.349, -1.71, 15.863], [4.29, -1.712, 15.951], [12.695, -3.405, 15.784], [4.566, -3.405, 15.756], [8.762, -1.694, 15.507], [0.732, -1.719, 15.522], [8.803, -3.451, 15.389], [0.781, -3.476, 15.384], [15.334, -4.115, 15.168], [7.198, -4.08, 15.127], [15.226, -0.976, 14.928], [7.134, -0.938, 14.907], [11.768, -1.082, 14.35], [3.694, -1.055, 14.441], [11.622, -4.218, 14.422], [3.536, -4.199, 14.412], [9.995, -1.632, 13.891], [1.946, -1.641, 13.873], [9.826, -3.67, 13.968], [1.756, -3.656, 13.936], [14.449, -3.53, 13.463], [6.343, -3.518, 13.457], [14.424, -1.491, 13.266], [6.332, -1.493, 13.263], [12.806, -0.891, 12.945], [4.708, -0.895, 12.991], [12.807, -4.279, 12.779], [4.707, -4.29, 12.782], [9.038, -0.858, 12.432], [0.961, -0.86, 12.434], [9.247, -4.248, 12.402], [1.166, -4.25, 12.389], [15.635, -1.677, 11.987], [7.55, -1.674, 11.99], [15.834, -3.432, 11.979], [7.757, -3.428, 11.977], [12.088, -1.713, 11.582], [3.987, -1.719, 11.625], [12.084, -3.472, 11.402], [4.003, -3.472, 11.402], [10.462, -4.076, 11.124], [2.381, -4.076, 11.124], [10.429, -0.959, 10.96], [2.348, -0.959, 10.96], [15.07, -1.081, 10.438], [6.989, -1.081, 10.438], [14.923, -4.16, 10.406], [6.842, -4.16, 10.406], [13.261, -1.602, 9.969], [5.18, -1.602, 9.969], [13.114, -3.651, 9.987], [5.033, -3.651, 9.987], [9.677, -3.51, 9.478], [1.597, -3.51, 9.478], [9.645, -1.52, 9.306], [1.565, -1.52, 9.306], [16.112, -0.891, 9.026], [8.032, -0.891, 9.026], [16.133, -4.273, 8.824], [8.052, -4.273, 8.824], [12.321, -0.852, 8.418], [4.24, -0.852, 8.418], [12.592, -4.228, 8.41], [4.511, -4.228, 8.41], [10.822, -1.69, 7.976], [2.741, -1.69, 7.976], [11.09, -3.438, 7.983], [3.009, -3.438, 7.983], [15.41, -1.665, 7.586], [7.33, -1.665, 7.586], [15.48, -3.447, 7.369], [7.399, -3.447, 7.369], [13.856, -4.098, 7.212], [5.776, -4.098, 7.212], [13.758, -0.898, 7.146], [5.678, -0.898, 7.146], [10.137, -1.148, 6.477], [2.056, -1.148, 6.477], [10.128, -4.483, 6.793], [2.047, -4.483, 6.793], [9.584, -2.562, 5.5], [1.503, -2.562, 5.5], [8.494, -3.87, 6.081], [0.414, -3.87, 6.081], [8.352, -0.589, 6.254], [0.271, -0.589, 6.254], [13.555, -5.783, 18.435], [11.294, -6.999, 18.833], [8.623, -6.956, 18.944], [6.484, -5.804, 18.347], [4.368, -6.971, 18.835], [1.933, -6.975, 18.909], [15.683, -6.955, 18.824], [13.503, -8.274, 18.56], [11.348, -9.511, 18.799], [8.644, -9.49, 18.677], [6.53, -8.285, 18.549], [4.438, -9.497, 18.864], [1.893, -9.387, 18.72], [15.578, -9.521, 18.8], [14.609, -8.237, 20.583], [12.294, -8.246, 20.599], [9.99, -8.26, 20.481], [7.687, -8.3, 20.621], [5.386, -8.216, 20.596], [3.083, -8.284, 20.546], [0.756, -8.231, 20.53], [14.608, -5.674, 20.58], [12.317, -5.662, 20.556], [9.988, -5.648, 20.461], [7.665, -5.609, 20.547], [5.394, -5.685, 20.575], [3.083, -5.617, 20.514], [0.755, -5.633, 20.492], [13.461, -6.955, 22.304], [11.152, -6.955, 22.304], [8.844, -6.955, 22.304], [6.535, -6.955, 22.304], [4.226, -6.955, 22.304], [1.917, -6.955, 22.304], [15.77, -6.955, 22.304], [13.461, -9.526, 22.304], [11.152, -9.526, 22.304], [8.844, -9.526, 22.304], [6.535, -9.526, 22.304], [4.226, -9.526, 22.304], [1.917, -9.526, 22.304], [15.77, -9.526, 22.304], [14.616, -8.241, 24.038], [12.307, -8.241, 24.038], [9.998, -8.241, 24.038], [7.689, -8.241, 24.038], [5.381, -8.241, 24.038], [3.072, -8.241, 24.038], [0.763, -8.241, 24.038], [14.616, -5.669, 24.038], [12.307, -5.669, 24.038], [9.998, -5.669, 24.038], [7.689, -5.669, 24.038], [5.381, -5.669, 24.038], [3.072, -5.669, 24.038], [0.763, -5.669, 24.038]]}, "notes_on_the_results": {"warnings": ["The first layer's atoms have moved sideways against one another by 0.6 Å in rms, so that layer has turned or rearranged under the rest of the film, and the results are for that structure. In PET-MAD this placing takes 1.53 J/m² to part, against a median of 1.53 for all 16."]}, "run_times": ["search of a film's placings with PET-MAD (152 atoms): 198 s on 16 vCPUs (Intel Xeon).", "r²SCAN+rVV10 relaxation of a slab (152 atoms): 250 s on 60 vCPUs (AMD EPYC).", "r²SCAN+rVV10 relaxation of a slab, 4 runs (56 to 96 atoms): 118 to 707 s each on 16 vCPUs (AMD EPYC, Intel Xeon).", "r²SCAN+rVV10 levels of a slab (152 atoms): 126 s on 60 vCPUs (AMD EPYC)."]}